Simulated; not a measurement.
{"formula": "BaPt2In9", "space_group": "P6/mmm", "property": "orbital make-up of the electronic states", "method": {"name": "r²SCAN, with Löwdin's projections of the states", "program": "our DFT code", "known_error": "In our tests on 61 crystals, our DFT code and VASP agreed within 0.05 eV on a centre and 1 point on a share nine times in ten, but another choice of orbitals often changes a share by 10 to 60% of itself, and typically moves a centre by 0.1 eV, or by 0.3 for an early metal's d and 0.7 for a metal's p."}, "notes": ["Our DFT code projects the states on free atoms' orbitals, made orthogonal by Löwdin's method, and our own script averages over energy, so counts and shares are approximate.", "A shell's centre is the mean energy of the middle 80% of its filled states, over all its element's atoms, and its marks are the means around their 10% and 90% points. Its count includes its share of the bonds, so a formally empty shell has one too.", "Energies are from the Fermi level, and states are counted down to −12 eV, or −17 for Ba 5p, In 5s and In 5p. A shell may have gaps between its marks, so its centre is a mean and needn't be a level. Weight in a distant band can pull a mark far out, and the centre too.", "Densities of states are of both spins, and are converged to about 5%, except beside narrow peaks and in dips. Those at the Fermi level are averaged over about 0.1 eV, so beside a steep edge they take in its tail.", "The rest of the states lies in shells that aren't named, such as most elements' outer s, or in no orbital, as between the atoms. Most metals' empty p shells aren't projected on, so their neighbours' counts and shares take in part of that weight.", "The empty d shell of Ba is projected on for the shares, and not for the counts.", "The d shell of Ba is wide enough to take in part of the neighbours' states, so its weight at the Fermi level can be too high.", "These states are calculated without spin–orbit coupling, which would split Ba 5p, In 5p and Pt 5d."], "structure": {"cell": {"a": 9.025, "c": 4.383}, "sites": [["Ba", "1a", 0, 0, 0], ["Pt", "2c", "1/3", "2/3", 0], ["In", "3f", 0.5, 0, 0], ["In", "6m", 0.2057, 0.4114, 0.5]], "relaxed_in": "r²SCAN", "starting_structure": "a calculated one from the Alexandria database"}, "values": {"filled_shells": {"Ba 5p": {"electrons_per_atom": 6.0, "centre_eV": -15.01, "lower_mark_eV": -15.3, "upper_mark_eV": -14.9}, "Pt 5d": {"electrons_per_atom": 9.0, "centre_eV": -4.19, "lower_mark_eV": -5.5, "upper_mark_eV": -2.5}, "In 5s": {"electrons_per_atom": 1.2, "centre_eV": -5.71, "lower_mark_eV": -9.1, "upper_mark_eV": -1.5}, "In 5p": {"electrons_per_atom": 2.0, "centre_eV": -3.74, "lower_mark_eV": -8.1, "upper_mark_eV": -1.0}}, "states_at_the_fermi_level_per_eV_per_atom": 0.4, "mean_states_per_eV_per_atom_in_ranges_from_the_fermi_level": {"−1.5 to 0 eV": 0.31, "−0.3 to 0 eV": 0.38, "0 to 0.3 eV": 0.41, "0 to 1.5 eV": 0.51}, "shares_at_the_fermi_level_percent": {"In 5p": 41, "In 5s": 31, "Pt 5d": 12, "Ba 5d": 10, "the rest": 6}, "states_at_the_fermi_level_per_eV_per_atom_of_its_element": {"Ba 5d": 0.46, "Pt 5d": 0.29, "In 5s": 0.17, "In 5p": 0.22}}, "ground_state": {"method": "r²SCAN", "program": "our DFT code", "energy_above_hull_meV_per_atom": 99, "magnetic_order": "none"}, "notes_on_the_results": {"notes": ["Within 1.5 eV of the Fermi level the density of states, per eV and atom and averaged over about 0.1 eV, is highest (0.67) at +1.45 eV. Within 1.5 eV of the Fermi level it is lowest (0.17) at −0.65 eV."]}, "run_times": {"this_property": ["Our DFT code, r²SCAN single point with density of states, 2 runs (12 atoms, 200 k-points, 1,215-point k-mesh for the density of states): 13 to 37 s each on 16 vCPUs.", "Of these, the runs added for the analysis of the shells (methods run: r²SCAN) used 9.9 vCPU-minutes.", "Of these, the runs added for the analysis of the Fermi level (methods run: r²SCAN) used 3.5 vCPU-minutes.", "A calculation may also rest on runs that weren't added for it."]}}